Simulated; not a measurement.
{"formula": "ZnS", "space_group": "P6_3mc", "property": "surface energy and band edges", "of": {"face": "(1 0 -1 0)", "terminations": ["Zn6S6, with Zn7S7 at 1.10 Å beneath it as cut", "Zn7S7, with Zn7S7 at 1.10 Å beneath it as cut"]}, "method": {"name": "r²SCAN on a slab", "program": "dft", "known_error": "In our r²SCAN tests on ten faces, ionisation energies were 0.8 eV too low on average and up to 1.7 (MgO and ZnO), and seven faces' affinities 0.4 eV off on average and up to 1.2; the surface energy is untested."}, "notes": ["The band edges are the crystal's own, and leave out the face's states in the gap, which either side may hold.", "The cut breaks 11.0 Zn–S (2.33 to 2.34 Å) bonds per nm², for the two new faces together.", "The slab's two sides differ, so its energy and stress are their means, and any pair of numbers is in the order of the terminations.", "The slab is bare and stoichiometric. A learned potential (PET-OMat) chose its cut and starting positions, from which r²SCAN relaxed it, with its middle held. A reconstruction may have been missed.", "The remaining notes are on the crystal's structure and ground state.", "The gap in r²SCAN is typically 20 to 30% too narrow, by our tests."], "caution": "Some of these results are doubtful; see the notes after them.", "structure": {"cell": {"a": 3.811, "c": 62.244}, "sites": [["Zn", "2a", 0, 0, 0], ["Zn", "2a", 0, 0, 0.15], ["Zn", "2a", 0, 0, 0.2999], ["Zn", "2b", "1/3", "2/3", 0.05], ["Zn", "2b", "1/3", "2/3", 0.1999], ["Zn", "2b", "1/3", "2/3", 0.3499], ["Zn", "2b", "1/3", "2/3", 0.45], ["Zn", "2b", "1/3", "2/3", 0.6], ["Zn", "2b", "1/3", "2/3", 0.7499], ["Zn", "2b", "1/3", "2/3", 0.9], ["S", "2a", 0, 0, 0.0375], ["S", "2a", 0, 0, 0.1874], ["S", "2a", 0, 0, 0.3374], ["S", "2b", "1/3", "2/3", 0.0875], ["S", "2b", "1/3", "2/3", 0.2374], ["S", "2b", "1/3", "2/3", 0.3874], ["S", "2b", "1/3", "2/3", 0.4875], ["S", "2b", "1/3", "2/3", 0.6375], ["S", "2b", "1/3", "2/3", 0.7874], ["S", "2b", "1/3", "2/3", 0.9375]], "relaxed_in": "r²SCAN", "starting_structure": "a calculated one from the Materials Project", "slab": {"atoms": 240, "thickness_A": 19.8, "surface_cell": {"a": 3.81, "b": 62.24, "gamma": 90.0}}}, "values": {"mean_surface_energy_J_per_m2": 0.9, "ionisation_energy_eV": [6.59, 6.58], "electron_affinity_eV": [3.88, 3.87], "filled_surface_states_above_valence_top_eV": 2.16, "mean_tensile_surface_stress_averaged_over_directions_N_per_m": -0.2, "outer_atoms_move_out_from_slab_middle_A": [{"Zn": {"least": -0.91, "greatest": -0.38}, "S": 0.22}, {"Zn": {"least": -0.88, "greatest": -0.37}, "S": 0.21}]}, "measured": ["Measured on ZnS (phase not stated): electron affinity 3.9 eV (300 K).", "Measured on ZnS (zincblende, F-43m): electron affinity 3.9 eV.", "Measured on ZnS (phase not stated): electron affinity 3.82 eV (300 K).", "Measured on ZnS (phase not stated): ionisation energy 7.5 eV (photothreshold).", "Measured on ZnS (phase not stated): ionisation energy 7.5 eV."], "ground_state": {"method": "r²SCAN", "program": "dft", "energy_above_hull_meV_per_atom": 0, "magnetic_order": "none"}, "notes_on_the_results": {"notes": ["Relaxing moves Zn atoms by up to 1.2 Å, so the values are of a face that has rearranged, and may no longer end as it was cut.", "The slab has a gap of at most 0.6 eV, because its faces have states of their own or charge passes between them. Moments or a larger reconstruction could widen the gap and lower the energy.", "A calculation of the band edges in HSE06 failed.", "Another cut of this face gives 0.98 J/m²."]}, "run_times": {"this_property": ["The learned potential PET-OMat, first guess at the structure, which DFT may not use (40 atoms): 10 s on 4 vCPUs (AMD EPYC).", "The learned potential PET-OMat, screening and relaxations of candidate slabs, 8 runs: from 8 s (at most 128 atoms) to 4.1 min (at most 200 atoms, 4 faces) on 16 vCPUs, summing to 14 min.", "r²SCAN single point, 22 runs: from 28 s (40 atoms, 48 k-points) to 21 min (240 atoms, 6 k-points, cell with vacuum) on 16 vCPUs (AMD EPYC), summing to 2.7 h.", "r²SCAN single point, 7 runs (240 atoms, 15 k-points, cell with vacuum): 12 to 27 min each on 32 vCPUs, summing to 2.3 h.", "r²SCAN relaxation in a fixed cell, 4 runs (cell with vacuum): from 3.7 min (160 atoms, 5 k-points, 6 steps) to 11 min (240 atoms, 6 k-points, 5 steps) on 16 vCPUs (AMD EPYC), summing to 27 min.", "r²SCAN single point with band energies, 2 runs (240 atoms, 8 k-points, bands at 15 k-points, cell with vacuum): 11 to 14 min each on 32 vCPUs (AMD EPYC).", "r²SCAN single point with band energies (40 atoms, 36 k-points, bands at 1 k-point): 34 s on 4 vCPUs (AMD EPYC).", "HSE06 single point (40 atoms, 36 k-points): 64 s on 32 vCPUs (AMD EPYC).", "HSE06 single point, out of memory, 2 runs (160 atoms, 5 k-points, cell with vacuum): 63 to 81 s each on 16 vCPUs (AMD EPYC).", "Together these used 143 vCPU-hours.", "These runs were for 8 cuts of its faces together."]}}